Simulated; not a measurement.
{"series": "Wet etching by HOCl, as an oxidant, with 3 further water molecules: Si(SiH₃)–SiH₃, with H or OH on the centre", "what_changes": "the number of OH groups on the centre", "about": "These values are gathered from the members' own records, and the series may have further members that aren't given here. A pair of members is compared in the methods that have both. The methods disagree on it if two put it in opposite orders, each by more than any stated margin, and it's otherwise too close to tell if one is within that margin. Signs are counted likewise. A percentage is null where the mean size is within the margin. Agreement between methods doesn't show that they're right.", "quantities": [{"quantity": "the free-energy barrier at 25 °C, in kJ/mol, as the largest rise from the separate reactants, their complex or an intermediate", "methods_and_checks": ["Each cluster is a free molecule, whose name gives the bond that breaks after a dash, or as atoms 1 and 2 of its SMILES, and one step's rate isn't a film's etch rate. The functionals' values are def2-TZVPD single points by PySCF 2.15.1, in SMD water unless another continuum is named, on B3LYP-D4's structures, which a learned potential proposed, and with B3LYP-D4's vibrations. Any CCSD(T) is Psi4 1.11's DLPNO, with MP2's correction to the basis limit and ωB97M-V's solvation. The separate reactants are the cluster alone, and the etchant with its waters, each at 1 mol/L but for water, which is pure. Every method's barrier is along the path whose top is the lowest found by ωB97M-V, though it may start from a minimum beside that path, and every method's highest free energy is on that same path, which needn't be the lowest by the other methods. These calculations missed their check against measurements. ωB97M-V's barriers are 13 kJ/mol (17%) off on average for molecules in water, and order 49 of 53 clearly different pairs rightly, but its differences are about as far off as the measured ones are large. Against films' etch rates it's 27 kJ/mol (30%) off for Si, Ge and their compounds, and 44 (54%) too low for metals' oxides. It orders only 24 of 35 clear pairs of films rightly, and wrongly makes nitride faster than silica in dilute HF, and Ge slower than Si in H₂O₂.", "The products' complex is the lowest oxidised form that was found, which may lie further steps beyond the last saddle.", "The search sought only the transfer of the oxidant's O, and not of its Cl, which may be much faster."], "members": [{"member": "SiH₂(SiH₃)–SiH₃", "note": "Oxidation in one step.", "ωB97M-V": 113.8, "PBE0-D3(BJ)": 96.9, "r²SCAN-D4": 70.7, "LC-ωPBE-D3(BJ)": 131.5, "CCSD(T)": 118.2, "ωB97M-V in C-PCM": 124.2}, {"member": "Si(SiH₃)(OH)₂–SiH₃", "note": "Oxidation in one step.", "ωB97M-V": 74.0, "PBE0-D3(BJ)": 67.3, "r²SCAN-D4": 54.1, "LC-ωPBE-D3(BJ)": 76.4, "CCSD(T)": 84.3, "ωB97M-V in C-PCM": 84.1}], "agreement": {"margin": 4.0, "all methods": {"on_each_member's_sign": {"agree": 2, "disagree": 0}, "on_each_pair's_order": {"agree": 1, "disagree": 0}}, "PBE0-D3(BJ) against ωB97M-V": {"on_each_member's_sign": {"agree": 2, "disagree": 0}, "on_each_pair's_order": {"agree": 1, "disagree": 0}, "mean_difference": -11.8, "mean_absolute_difference_as_percent_of_the_mean_size": 12.6, "mean_absolute_difference_in_changes_between_members_as_percent_of_their_mean_size": 25.6}, "r²SCAN-D4 against ωB97M-V": {"on_each_member's_sign": {"agree": 2, "disagree": 0}, "on_each_pair's_order": {"agree": 1, "disagree": 0}, "mean_difference": -31.5, "mean_absolute_difference_as_percent_of_the_mean_size": 33.5, "mean_absolute_difference_in_changes_between_members_as_percent_of_their_mean_size": 58.3}, "LC-ωPBE-D3(BJ) against ωB97M-V": {"on_each_member's_sign": {"agree": 2, "disagree": 0}, "on_each_pair's_order": {"agree": 1, "disagree": 0}, "mean_difference": 10.1, "mean_absolute_difference_as_percent_of_the_mean_size": 10.7, "mean_absolute_difference_in_changes_between_members_as_percent_of_their_mean_size": 38.4}, "CCSD(T) against ωB97M-V": {"on_each_member's_sign": {"agree": 2, "disagree": 0}, "on_each_pair's_order": {"agree": 1, "disagree": 0}, "mean_difference": 7.35, "mean_absolute_difference_as_percent_of_the_mean_size": 7.8, "mean_absolute_difference_in_changes_between_members_as_percent_of_their_mean_size": 14.8}, "ωB97M-V in C-PCM against ωB97M-V": {"on_each_member's_sign": {"agree": 2, "disagree": 0}, "on_each_pair's_order": {"agree": 1, "disagree": 0}, "mean_difference": 10.2, "mean_absolute_difference_as_percent_of_the_mean_size": 10.9, "mean_absolute_difference_in_changes_between_members_as_percent_of_their_mean_size": 0.8}}}, {"quantity": "the path's highest free energy above the separate reactants at 25 °C, in kJ/mol", "methods_and_checks": ["Each cluster is a free molecule, whose name gives the bond that breaks after a dash, or as atoms 1 and 2 of its SMILES, and one step's rate isn't a film's etch rate. The functionals' values are def2-TZVPD single points by PySCF 2.15.1, in SMD water unless another continuum is named, on B3LYP-D4's structures, which a learned potential proposed, and with B3LYP-D4's vibrations. Any CCSD(T) is Psi4 1.11's DLPNO, with MP2's correction to the basis limit and ωB97M-V's solvation. The separate reactants are the cluster alone, and the etchant with its waters, each at 1 mol/L but for water, which is pure. Every method's barrier is along the path whose top is the lowest found by ωB97M-V, though it may start from a minimum beside that path, and every method's highest free energy is on that same path, which needn't be the lowest by the other methods. These calculations missed their check against measurements. ωB97M-V's barriers are 13 kJ/mol (17%) off on average for molecules in water, and order 49 of 53 clearly different pairs rightly, but its differences are about as far off as the measured ones are large. Against films' etch rates it's 27 kJ/mol (30%) off for Si, Ge and their compounds, and 44 (54%) too low for metals' oxides. It orders only 24 of 35 clear pairs of films rightly, and wrongly makes nitride faster than silica in dilute HF, and Ge slower than Si in H₂O₂.", "The products' complex is the lowest oxidised form that was found, which may lie further steps beyond the last saddle.", "The search sought only the transfer of the oxidant's O, and not of its Cl, which may be much faster."], "members": [{"member": "SiH₂(SiH₃)–SiH₃", "ωB97M-V": 113.8, "PBE0-D3(BJ)": 96.9, "r²SCAN-D4": 70.7, "LC-ωPBE-D3(BJ)": 131.5, "CCSD(T)": 118.2, "ωB97M-V in C-PCM": 124.2}, {"member": "Si(SiH₃)(OH)₂–SiH₃", "ωB97M-V": 74.0, "PBE0-D3(BJ)": 67.3, "r²SCAN-D4": 54.1, "LC-ωPBE-D3(BJ)": 76.4, "CCSD(T)": 84.3, "ωB97M-V in C-PCM": 84.1}], "agreement": {"margin": 4.0, "all methods": {"on_each_member's_sign": {"agree": 2, "disagree": 0}, "on_each_pair's_order": {"agree": 1, "disagree": 0}}, "PBE0-D3(BJ) against ωB97M-V": {"on_each_member's_sign": {"agree": 2, "disagree": 0}, "on_each_pair's_order": {"agree": 1, "disagree": 0}, "mean_difference": -11.8, "mean_absolute_difference_as_percent_of_the_mean_size": 12.6, "mean_absolute_difference_in_changes_between_members_as_percent_of_their_mean_size": 25.6}, "r²SCAN-D4 against ωB97M-V": {"on_each_member's_sign": {"agree": 2, "disagree": 0}, "on_each_pair's_order": {"agree": 1, "disagree": 0}, "mean_difference": -31.5, "mean_absolute_difference_as_percent_of_the_mean_size": 33.5, "mean_absolute_difference_in_changes_between_members_as_percent_of_their_mean_size": 58.3}, "LC-ωPBE-D3(BJ) against ωB97M-V": {"on_each_member's_sign": {"agree": 2, "disagree": 0}, "on_each_pair's_order": {"agree": 1, "disagree": 0}, "mean_difference": 10.1, "mean_absolute_difference_as_percent_of_the_mean_size": 10.7, "mean_absolute_difference_in_changes_between_members_as_percent_of_their_mean_size": 38.4}, "CCSD(T) against ωB97M-V": {"on_each_member's_sign": {"agree": 2, "disagree": 0}, "on_each_pair's_order": {"agree": 1, "disagree": 0}, "mean_difference": 7.35, "mean_absolute_difference_as_percent_of_the_mean_size": 7.8, "mean_absolute_difference_in_changes_between_members_as_percent_of_their_mean_size": 14.8}, "ωB97M-V in C-PCM against ωB97M-V": {"on_each_member's_sign": {"agree": 2, "disagree": 0}, "on_each_pair's_order": {"agree": 1, "disagree": 0}, "mean_difference": 10.2, "mean_absolute_difference_as_percent_of_the_mean_size": 10.9, "mean_absolute_difference_in_changes_between_members_as_percent_of_their_mean_size": 0.8}}}, {"quantity": "the free energy of the whole reaction with the neutral reagent, between separate molecules with no explicit water at 25 °C, in kJ/mol", "methods_and_checks": ["Each cluster is a free molecule, whose name gives the bond that breaks after a dash, or as atoms 1 and 2 of its SMILES, and one step's rate isn't a film's etch rate. The functionals' values are def2-TZVPD single points by PySCF 2.15.1, in SMD water unless another continuum is named, on B3LYP-D4's structures, which a learned potential proposed, and with B3LYP-D4's vibrations. Any CCSD(T) is Psi4 1.11's DLPNO, with MP2's correction to the basis limit and ωB97M-V's solvation. The separate reactants are the cluster alone, and the etchant with its waters, each at 1 mol/L but for water, which is pure.", "Against eight measured equilibria, ωB97M-V's net reactions are 28 kJ/mol (109%) too favourable for the four in which HF replaces a borate's OH, and 6 (47%) off on average for the rest."], "members": [{"member": "SiH₂(SiH₃)–SiH₃", "ωB97M-V": -405.2, "PBE0-D3(BJ)": -379.7, "r²SCAN-D4": -394.8, "LC-ωPBE-D3(BJ)": -398.3, "CCSD(T)": -408.0, "ωB97M-V in C-PCM": -410.0}, {"member": "Si(SiH₃)(OH)₂–SiH₃", "ωB97M-V": -461.3, "PBE0-D3(BJ)": -435.6, "r²SCAN-D4": -453.2, "LC-ωPBE-D3(BJ)": -453.5, "CCSD(T)": -465.5, "ωB97M-V in C-PCM": -466.6}], "agreement": {"margin": 4.0, "all methods": {"on_each_member's_sign": {"agree": 2, "disagree": 0}, "on_each_pair's_order": {"agree": 1, "disagree": 0}}, "PBE0-D3(BJ) against ωB97M-V": {"on_each_member's_sign": {"agree": 2, "disagree": 0}, "on_each_pair's_order": {"agree": 1, "disagree": 0}, "mean_difference": 25.6, "mean_absolute_difference_as_percent_of_the_mean_size": 5.9, "mean_absolute_difference_in_changes_between_members_as_percent_of_their_mean_size": 0.4}, "r²SCAN-D4 against ωB97M-V": {"on_each_member's_sign": {"agree": 2, "disagree": 0}, "on_each_pair's_order": {"agree": 1, "disagree": 0}, "mean_difference": 9.25, "mean_absolute_difference_as_percent_of_the_mean_size": 2.1, "mean_absolute_difference_in_changes_between_members_as_percent_of_their_mean_size": 4.1}, "LC-ωPBE-D3(BJ) against ωB97M-V": {"on_each_member's_sign": {"agree": 2, "disagree": 0}, "on_each_pair's_order": {"agree": 1, "disagree": 0}, "mean_difference": 7.35, "mean_absolute_difference_as_percent_of_the_mean_size": 1.7, "mean_absolute_difference_in_changes_between_members_as_percent_of_their_mean_size": 1.6}, "CCSD(T) against ωB97M-V": {"on_each_member's_sign": {"agree": 2, "disagree": 0}, "on_each_pair's_order": {"agree": 1, "disagree": 0}, "mean_difference": -3.5, "mean_absolute_difference_as_percent_of_the_mean_size": 0.8, "mean_absolute_difference_in_changes_between_members_as_percent_of_their_mean_size": 2.5}, "ωB97M-V in C-PCM against ωB97M-V": {"on_each_member's_sign": {"agree": 2, "disagree": 0}, "on_each_pair's_order": {"agree": 1, "disagree": 0}, "mean_difference": -5.05, "mean_absolute_difference_as_percent_of_the_mean_size": 1.2, "mean_absolute_difference_in_changes_between_members_as_percent_of_their_mean_size": 0.9}}}]}